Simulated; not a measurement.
{"title": "HF breaking the Ge–Ge back bond of (*Ge)(*GeH)₂GeH, on Ge(110), with one H on each top Ge atom", "sort": "cleavage of a back bond", "process": "chemical etching, by neutral molecules or atoms in a vacuum, with no ions, light or solvent", "equation": "(*Ge)(*GeH)₂GeH + HF(g) → (*GeH)₂GeHF + *GeH", "notation": "A star marks an atom that is bound to the rest of the solid, a dot a dangling bond, and (g) one molecule or atom in the gas.", "surface": "Ge(110), with one H on each top Ge atom.", "molecules": ["HF, hydrogen fluoride"], "series": [{"series": "A molecule breaks one of a surface atom's bonds (the proton's relay: none; the surface: Ge(110), with one H on each top Ge atom; the site: 1; the bond: to *Ge (a back bond); the atom's end groups: H; the atom's bonds to the solid: 3)", "what_changes": "the etchant", "here": "HF"}, {"series": "A molecule breaks one of a surface atom's bonds (the etchant: HF; the surface: Ge(110), with one H on each top Ge atom; the site: 1; the bond: to *Ge (a back bond); the atom's end groups: H; the atom's bonds to the solid: 3)", "what_changes": "the proton's relay", "here": "none"}, {"series": "A molecule breaks one of a surface atom's bonds (the etchant: HF; the proton's relay: none; the surface: Ge(110), with one H on each top Ge atom; the site: 1; the atom's end groups: H; the atom's bonds to the solid: 3; the kind of bond: one to the solid)", "what_changes": "the bond", "here": "to *Ge (a back bond)"}, {"series": "A molecule breaks one of a surface atom's bonds (the etchant: HF; the proton's relay: none; the surface: Ge(110), with one H on each top Ge atom; the site: 1; the bond: to *Ge (a back bond); the atom's bonds to the solid: 3)", "what_changes": "the atom's end groups", "here": "H"}, {"series": "A molecule breaks one of a surface atom's bonds (the etchant: HF; the proton's relay: none; the atom's end groups: H; the atom's bonds to the solid: 3; the kind of bond: one to the solid)", "what_changes": "the surface and its site, and where an atom has unlike bonds the one that breaks", "here": "Ge(110), with one H on each top Ge atom; site 1; (*Ge)(*GeH)₂GeH; bond to *Ge (a back bond)"}], "method": {"slab": "The slab was cut from the bulk crystal, with 5 atomic layers and an H-capped back. The lowest layer and its H are held. For this record DFT relaxed all but the 24 held atoms of the slab's 84 (Ge₆₀H₂₄), in a periodic cell of 12.00 by 11.31 Å at 90° (1.36 nm²) that is 25 Å high. The cell's sides and the held atoms' places were set beforehand, with our DFT code, another plane-wave PAW code.", "dft": "Plane-wave PAW DFT in VASP 6.6.1, with a cutoff of 500 eV, a 2×2 mesh of k-points shifted from Γ by 0.5 and 0.5 of a step, Gaussian smearing of 0.01 eV and a dipole correction. Each gas is one molecule in a box, at the same cutoff. The PAW datasets are VASP's F_GW_new, Ge_GW, Ge_d and H_GW, whose projectors are applied in real space on slabs. Of an element's two, the one with the d shell as valence is for its atoms in the bonds that the search named, those that leave, those bound to N, O or F before the step, and a gas's. Structures were converged on r²SCAN+rVV10's own forces, to 0.045 eV/Å unless a doubt says otherwise, by our optimiser, in which a learned potential only chooses the next point. Each energy is then a single point from a fresh start, with its total moment held at a whole number. Where a closed shell on a slab had orbitals that polarise easily, or a narrow gap, a start with opposed moments was tried too, and a triplet if that won, if the gap was narrow or, in r²SCAN+rVV10, if one atom had filled and empty levels close together. A molecule with a small gap was tried at other total moments. Other methods began from r²SCAN+rVV10's moments, and on a slab kept an open shell's total. The lowest state is given, and that search can miss a lower one. The values in HSE06-D3(BJ), rev-vdW-DF2 and RPBE are such single points on r²SCAN+rVV10's structures, and not those methods' own minima or saddles. RPBE has no dispersion term, so can put a state that dispersion binds, as it does a large adsorbed molecule, far too high. Short launches in RPBE start each run, seed its spins, and print the charges of r²SCAN+rVV10's orbitals, which they then hold still. Their energies and forces, of which VASP can warn, aren't used. HSE06's exact exchange is on VASP's coarser grid (PRECFOCK = Fast), which by an estimate puts about 1% of such cases off by 0.02 to 0.05 eV, or over 10% of a small value.", "search": "Paths were searched with the potential PET-MAD (PET-MAD-S 1.6, learned from r²SCAN without spin), with D3(BJ) added. From 1 choice of reacting atoms it relaxed 97 poses with the bonds half made, tried to climb from 3 of them to saddles, and drove the bonds from 10 other starts, and found 10 paths, repeats included. 4 of the lowest paths were then tried in DFT. The record gives one that runs downhill from the gas if there is one, and otherwise the lowest, preferring those without side reactions. Each saddle has a negative curvature in DFT, and was followed down on both sides. A lower path, or another reaction altogether, may exist. Any barrier between the gas and the path's start wasn't searched for in DFT. Beside those counts, a second search from 22 new starts, with another learned potential, offered DFT two further paths. The path that is given came from it. The lowest product was also sought by a second search, from new starts.", "clusters": "A value “on a cluster” is the slab's in HSE06-D3(BJ), plus the named method's less HSE06-D3(BJ)'s on H17FGe7, which is cut from each structure around the reacting atoms, with H on its 13 cut bonds. A gas is its own cluster. Those runs are PySCF's, all-electron and scalar-relativistic (X2C), with density fitting and no counterpoise correction. The functionals are in x2c-TZVPPall with added diffuse functions, and the VV10 and rVV10 terms are evaluated on densities that were converged without them. Whatever the cluster leaves out, such as most of a molecule's binding by dispersion, stays the hybrid's. As a test of the cut, the change from r²SCAN+rVV10 to HSE06-D3(BJ) in the barrier differs by 0.01 eV between cluster and slab, or 1% of that value. In six steps of deposition, ωB97M-V's values on a cluster lay a mean 0.07 eV (6%) from its values on the whole slab in our DFT code, mostly binding more, and 0.19 eV (25%) for one adsorption.", "zero_point_terms": "They are harmonic, from the vibrations of 12 atoms at and around the reacting bonds, with all the others held. DFT's are from central differences of 0.03 Å, which soften the turning of an X–H, so that a free H₂'s or HF's reads up to about 200i cm⁻¹. "}, "known_errors": ["Where 17 saddles from the same search were set against experiments, mostly for small molecules on silicon and metals, r²SCAN+rVV10's energy from the gas was off by 0.38 eV on average (70% of their mean size), and too low in 16. Against seven measured activation energies of eliminations from silanes, halodisilanes and germanes in the gas, r²SCAN+rVV10 with zero-point terms was off by 0.18 eV on average (8%), and missed our mark on the changes between like reactions (0.28 eV off, or about 100% of their mean size). On those molecules ωB97M-V (7%) and CCSD(T) (5%) met our marks. The highest step of one atom's removal didn't predict the measured activation energies of eight whole etches of Si and SiO₂, and missed our mark. Three of those, all by halogens or their atoms, had a stage for which no path to a stable product was found, and the other five were off by 0.8 eV on average (about 80%). These checks, and any counts of repeated searches, are from calculations in our DFT code, another code. The quickest 26 of 28 steps that were searched afresh in both codes had the same sort of outcome, though in one a search found only a part of the path. Their r²SCAN+rVV10 barriers and other energies differed by a mean 0.018 eV (under 2%), and by at most 0.05 eV but for two reaction energies (0.13 and 0.28 eV), whose searches probably found different products. The other 2 weren't compared.", "In a random 44 steps with a whole barrier, a harder search from another seed moved that by a mean 0.04 eV (3%), and lowered no highest saddle by over 0.05 eV, but in two it found only a barrier 0.3 or 0.5 eV (5 or 48%) higher. Of eight with a partial or stray path, it lowered one by 1.05 eV (75% of those barriers' mean). Of 11 with no barrier, it gave a saddle in one. ", "Energies are electronic ones, extrapolated to no smearing, with no zero-point, thermal or entropy terms and no spin–orbit coupling. They hold for this slab and coverage, and the slab's size wasn't varied for this case."], "reacting_bonds": {"mechanism_searched": "The reacting Ge atom gains F, and the Ge atom from which it parts gains H.", "site_and_mechanism": "directly", "bonds_to_form": ["Ge49–F85", "Ge45–H86"], "bonds_to_break": ["F85–H86", "Ge49–Ge45"]}, "outcome": "One saddle was found on the path.", "values": [{"quantity": "barrier", "definition": "The energy of the saddle less that of the path's start.", "eV": {"r²SCAN+rVV10": 1.73, "HSE06-D3(BJ)": 1.86, "rev-vdW-DF2": 1.59, "RPBE": 1.77, "ωB97M-V on a cluster": 1.93}, "agreement": "The slab's 3 methods with dispersion span 0.27 eV, or 16% of r²SCAN+rVV10's value.", "zero_point_term_to_add_eV": {"r²SCAN+rVV10": -0.03}}, {"quantity": "saddle's energy from the gas", "definition": "The energy of the saddle less that of the reactants apart. It's negative where the saddle lies below the gas's level.", "eV": {"r²SCAN+rVV10": 1.58, "HSE06-D3(BJ)": 1.73, "rev-vdW-DF2": 1.46, "RPBE": 1.78, "ωB97M-V on a cluster": 1.83}, "agreement": "The slab's 3 methods with dispersion agree on the sign, and span 0.27 eV, or 17% of r²SCAN+rVV10's value. RPBE, without dispersion, has the same sign as r²SCAN+rVV10.", "zero_point_term_to_add_eV": {"r²SCAN+rVV10": -0.01}}, {"quantity": "reverse barrier", "definition": "The energy of the saddle less that of the path's end.", "eV": {"r²SCAN+rVV10": 1.38, "HSE06-D3(BJ)": 1.34, "rev-vdW-DF2": 1.28, "RPBE": 1.43, "ωB97M-V on a cluster": 1.59}, "agreement": "The slab's 3 methods with dispersion span 0.10 eV, or 7% of r²SCAN+rVV10's value.", "zero_point_term_to_add_eV": {"r²SCAN+rVV10": -0.01}}, {"quantity": "adsorption energy", "definition": "The energy of the path's start less that of the reactants apart. It's negative where the gas binds, before it reacts. Only places near the reacting sites were searched.", "eV": {"r²SCAN+rVV10": -0.15, "HSE06-D3(BJ)": -0.13, "rev-vdW-DF2": -0.13, "RPBE": 0.01, "ωB97M-V on a cluster": -0.1}, "agreement": "The slab's 3 methods with dispersion agree on the sign, and span 0.02 eV, or 13% of r²SCAN+rVV10's value.", "zero_point_term_to_add_eV": {"r²SCAN+rVV10": 0.03}}, {"quantity": "reaction energy"}], "rate_constants": {"about": "log₁₀ of rates in s⁻¹ over one saddle at one site, by harmonic transition-state theory. Each takes its method's energies, and r²SCAN+rVV10's quantum vibrations of the atoms that the zero-point terms cover, with those under 50 cm⁻¹ raised to that. The spread is that of the methods with dispersion. It isn't the whole error, since tunnelling, other paths, anharmonic motion and the other atoms' entropy are left out. None is given where a barrier is too low for the theory, or from a molecule that the method binds by under 3kT. They haven't been checked against measurements, and aren't rates of growth or etching.", "tables": [{"of": "From the gas over the saddle. It's for a free site and an ideal gas at 1 Torr, and holds while adsorbed molecules mostly desorb again. None is given where they would mostly fill the site.", "rates": [{"celsius": 25, "log10_per_second": {"r²SCAN+rVV10": -23.2, "HSE06-D3(BJ)": -25.8, "rev-vdW-DF2": -21.2, "RPBE": -26.5, "ωB97M-V on a cluster": -27.5}, "spread_in_decades": 6.3}, {"celsius": 250, "log10_per_second": {"r²SCAN+rVV10": -11.9, "HSE06-D3(BJ)": -13.3, "rev-vdW-DF2": -10.7, "RPBE": -13.7, "ωB97M-V on a cluster": -14.3}, "spread_in_decades": 3.6}, {"celsius": 600, "log10_per_second": {"r²SCAN+rVV10": -5.7, "HSE06-D3(BJ)": -6.6, "rev-vdW-DF2": -5.0, "RPBE": -6.9, "ωB97M-V on a cluster": -7.2}, "spread_in_decades": 2.2}]}, {"of": "From the path's start over the saddle. The molecule can desorb instead, so this doesn't rank gases by how readily they react.", "rates": [{"celsius": 25, "log10_per_second": {"r²SCAN+rVV10": -16.7, "HSE06-D3(BJ)": -19.0, "rev-vdW-DF2": -14.4, "RPBE": null, "ωB97M-V on a cluster": null}}]}, {"of": "Backwards from the path's end over the saddle.", "rates": [{"celsius": 25, "log10_per_second": {"r²SCAN+rVV10": -10.6, "HSE06-D3(BJ)": -10.0, "rev-vdW-DF2": -8.9, "RPBE": -11.4, "ωB97M-V on a cluster": -14.1}, "spread_in_decades": 5.2}, {"celsius": 250, "log10_per_second": {"r²SCAN+rVV10": -0.5, "HSE06-D3(BJ)": -0.2, "rev-vdW-DF2": 0.4, "RPBE": -1.0, "ωB97M-V on a cluster": -2.5}, "spread_in_decades": 2.9}, {"celsius": 600, "log10_per_second": {"r²SCAN+rVV10": 4.8, "HSE06-D3(BJ)": 5.1, "rev-vdW-DF2": 5.4, "RPBE": 4.6, "ωB97M-V on a cluster": 3.7}, "spread_in_decades": 1.7}]}]}, "notes": ["A separate search over sites and conformers found no product of this equation alone that lies more than 0.05 eV below this path's."], "states": {"about": "All of these are r²SCAN+rVV10's, unless a key names another method. An atom's number is its place in the cell, and a bonded neighbour is any atom within about 1.3 times the sum of the covalent radii, which at a saddle can be a mere contact. Energies count from the surface before the step, with any arriving gas far away. An imaginary wavenumber is from DFT's curvature along a direction that the optimiser's model gave, so its size is roughly a lower limit. Stiff vibrations are the harmonic ones above 1300 cm⁻¹, of the atoms around the reacting bonds alone. A slab's gap and edges are those of the whole thin slab at its k-points, surface states and underside included, so they aren't the material's own. Those points omit Γ, so they can overstate even the slab's gap, and serve only to compare states. Where a molecule has no bound empty level, its LUMO is a state of its box. The dipole is the whole cell's, and is positive where its positive end is on top. Bader's charges are left out where their basins were doubtful, and on a slab with covalent bonds between like atoms, where their signs can mislead. Hirshfeld's are on another scale, and are usually several times smaller. ", "in_order": [{"state": "the surface before the step", "is": "a minimum", "lengths_Å": {"Ge49–Ge45": 2.43}, "stiff_vibrations_per_cm": [2040, 2063, 2066], "bonded_neighbours_Å": {"Ge45": "Ge49 2.43, Ge28 2.44, Ge37 2.45, Ge39 2.45", "Ge49": "H73 1.54, Ge55 2.43, Ge57 2.43, Ge45 2.43"}, "hirshfeld_charges_e": {"Ge45": 0.0, "Ge49": 0.06}, "gap_eV": {"r²SCAN+rVV10": 2.13, "HSE06-D3(BJ)": 2.47}, "band_edges_from_the_vacuum_eV": {"r²SCAN+rVV10": {"highest_filled": -4.97, "lowest_empty": -2.84}, "HSE06-D3(BJ)": {"highest_filled": -5.14, "lowest_empty": -2.67}}, "dipole_e_Å": 0.0}, {"state": "the arriving gas", "is": "a molecule of HF", "lengths_Å": {"F85–H86": 0.92}, "stiff_vibrations_per_cm": [4055], "bonded_neighbours_Å": {"F85": "H86 0.92", "H86": "F85 0.92"}, "hirshfeld_charges_e": {"F85": -0.22, "H86": 0.22}, "homo_lumo_gap_eV": {"r²SCAN+rVV10": 9.72, "HSE06-D3(BJ)": 10.73}}, {"state": "the path's start", "is": "a minimum", "energy_eV": -0.15, "lengths_Å": {"Ge49–F85": 4.16, "Ge45–H86": 4.38, "F85–H86": 0.93, "Ge49–Ge45": 2.44}, "stiff_vibrations_per_cm": [1970, 2068, 2071, 3812], "bonded_neighbours_Å": {"Ge45": "Ge49 2.44, Ge28 2.45, Ge39 2.45, Ge37 2.45", "Ge49": "H73 1.56, Ge55 2.43, Ge57 2.43, Ge45 2.44", "F85": "H86 0.93", "H86": "F85 0.93"}, "hirshfeld_charges_e": {"Ge45": 0.0, "Ge49": 0.06, "F85": -0.2, "H86": 0.16}, "gap_eV": {"r²SCAN+rVV10": 2.13, "HSE06-D3(BJ)": 2.47}, "dipole_e_Å": -0.23}, {"state": "the saddle", "is": "a saddle", "energy_eV": 1.58, "lengths_Å": {"Ge49–F85": 2.17, "Ge45–H86": 2.02, "F85–H86": 1.01, "Ge49–Ge45": 3.29}, "angles_deg": {"H86–F85–Ge49": 85, "Ge45–Ge49–F85": 63, "F85–H86–Ge45": 168, "Ge49–Ge45–H86": 44}, "stiff_vibrations_per_cm": [2026, 2035, 2040, 2347], "bonded_neighbours_Å": {"Ge45": "Ge28 2.46, Ge37 2.47, Ge39 2.47", "Ge49": "H73 1.55, F85 2.17, Ge57 2.43, Ge55 2.43", "F85": "H86 1.01, Ge49 2.17", "H86": "F85 1.01"}, "hirshfeld_charges_e": {"Ge45": -0.05, "Ge49": 0.2, "F85": -0.11, "H86": 0.08}, "gap_eV": {"r²SCAN+rVV10": 1.61, "HSE06-D3(BJ)": 2.0}, "dipole_e_Å": 0.0}, {"state": "the path's end", "is": "a minimum", "energy_eV": 0.2, "lengths_Å": {"Ge49–F85": 1.77, "Ge45–H86": 1.54, "F85–H86": 2.36, "Ge49–Ge45": 4.04}, "stiff_vibrations_per_cm": [2044, 2048, 2055, 2094], "bonded_neighbours_Å": {"Ge45": "H86 1.54, Ge28 2.42, Ge39 2.44, Ge37 2.44", "Ge49": "H73 1.54, F85 1.77, Ge55 2.46, Ge57 2.46", "F85": "Ge49 1.77", "H86": "Ge45 1.54"}, "hirshfeld_charges_e": {"Ge45": 0.05, "Ge49": 0.26, "F85": -0.24, "H86": -0.07}, "gap_eV": {"r²SCAN+rVV10": 2.13, "HSE06-D3(BJ)": 2.48}, "dipole_e_Å": -0.11}]}, "structures": {"about": "Positions in Å of the reacting groups and the atoms that hold them, with the vacuum along +z. The minima and saddles are r²SCAN+rVV10's. The slab is periodic in its plane, so two bonded atoms may be printed a cell apart.", "the path's start": "Ge28 6.00 1.41 11.23; Ge37 3.99 -1.42 13.24; Ge39 8.01 -1.42 13.23; Ge45 6.00 -0.01 13.23; Ge49 6.00 1.45 15.18; Ge55 3.99 2.82 15.21; Ge57 8.01 2.82 15.22; H73 6.00 0.57 16.46; F85 5.99 -1.51 18.11; H86 5.99 -0.77 17.54", "the saddle": "Ge28 6.00 1.40 11.29; Ge37 4.06 -1.40 13.22; Ge39 7.94 -1.40 13.22; Ge45 6.00 0.12 13.40; Ge49 6.00 2.17 15.99; Ge55 3.83 2.99 15.25; Ge57 8.16 2.99 15.25; H73 6.00 2.20 17.53; F85 6.01 0.04 16.42; H86 6.01 -0.07 15.42", "the path's end": "Ge28 6.00 1.41 11.19; Ge37 4.00 -1.43 13.24; Ge39 8.00 -1.42 13.23; Ge45 6.00 -0.04 13.13; Ge49 6.00 2.34 16.40; Ge55 3.88 3.01 15.36; Ge57 8.12 3.01 15.36; H73 6.00 2.85 17.86; F85 6.00 0.58 16.66; H86 6.00 0.93 14.33"}, "run_times": ["search for the step's paths with the learned potential PET-MAD and D3(BJ) (86 atoms): 672 s on 16 vCPUs (Intel Xeon).", "starts for a second search with the learned potential PET-MAD and D3(BJ) (86 atoms): 154 s on 8 vCPUs (AMD EPYC).", "searches for saddles and their ends with a learned potential, and not DFT (86 atoms): 30 s on one shared H100.", "single points on a second search's paths with the learned potential PET-MAD and D3(BJ) (86 atoms): 35 s on 4 vCPUs (AMD EPYC).", "search for the lowest product with the learned potential PET-MAD and D3(BJ) (86 atoms): 142 s on 16 vCPUs (Intel Xeon).", "first guesses at the step's saddles with the learned potential PET-MAD and D3(BJ) (86 atoms): 200 s on 16 vCPUs (AMD EPYC).", "relaxations with a learned potential, and not DFT (86 atoms): 15 s on one shared H100.", "checks of the proposed structures with the learned potential PET-MAD and D3(BJ) (86 atoms): 16 s on 8 vCPUs (AMD EPYC).", "single points of a molecule or a capped cluster in HSE06-D3(BJ), ωB97M-V, r²SCAN+rVV10, in a triple-zeta basis, in PySCF, 4 runs (23 to 25 atoms): 214 to 602 s each on 16 vCPUs (AMD EPYC, Intel Xeon).", "single points of a molecule or a capped cluster in HSE06-D3(BJ), ωB97M-V, r²SCAN+rVV10, in a triple-zeta basis, in PySCF (2 atoms): 10 s on 8 vCPUs (AMD EPYC)."]}